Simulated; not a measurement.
{"formula": "Li2La3AmSb2O12", "space_group": "P1", "property": "band gap", "method": {"name": "HSE06, without phonons or spin–orbit coupling", "program": "our DFT code", "known_error": "We have no test on such magnets, and in our tests on four magnetic dioxides of actinides HSE06 missed the measured gap by 0.3 eV on average."}, "notes": ["The least direct gap is taken within one spin.", "With americium this gap may depend on the code: in our one test, of its diiodide, VASP's was 0.4 eV narrower than our DFT code's.", "HSE06 with spin–orbit coupling isn't set up here for magnets.", "Spin–orbit coupling, which is left out, splits a partly filled f shell, and may change this gap markedly.", "Coordinates of k are in the reciprocal axes of the conventional cell.", "The remaining notes are on the crystal's structure and ground state.", "Nearly all the compounds of Am from which the hull is built are copies of like elements' compounds, so a missing competing phase is likelier than usual.", "A partly filled 5f shell has several states in r²SCAN, and a calculation can end in one that is up to 0.1 eV per atom above the lowest, with another gap and another ranking of the magnetic orders. In our tests against measurement, r²SCAN bound trivalent americium too weakly, by about 0.8 eV for each Am atom, and tetravalent by 0.4. So it can make americium divalent where it really isn't.", "The ground state's moments on americium are the spins alone, without the orbital moments that spin–orbit coupling brings. In trivalent americium, the usual kind, the orbital moment cancels the spin, so americium may really have no moment.", "r²SCAN puts the filled 5f levels of americium too high and the empty ones too low, so the real gap may be much wider than r²SCAN's, as it was by 1.5 to 2 eV in our tests of three dioxides.", "The ground state's two gaps alone don't show whether spin–orbit coupling has inverted the bands.", "r²SCAN can choose the wrong magnetic order, or give one to a crystal that really has none."], "caution": "The crystal's structure or ground state is in some doubt; see the notes after the results.", "values": {"band_gap_eV": 3.43, "gap_type": "indirect", "valence_top_at": "Γ", "conduction_bottom_at": "zone-boundary point k = (0.5, −0.5, 0)", "least_direct_gap_eV": 3.49, "least_direct_gap_at": "zone-boundary point k = (0.5, −0.5, 0)", "band_gap_with_spin_orbit_eV": null}, "structure": {"cell": {"a": 5.598, "b": 5.74, "c": 7.943, "alpha": 89.97, "beta": 90.34, "gamma": 90.42}, "sites": [["Li", "1a", 0, 0, 0], ["Li", "1a", 0.496, 0.5021, 0.5064], ["La", "1a", 0.009, 0.5498, 0.2518], ["La", "1a", 0.4884, 0.0486, 0.2535], ["La", "1a", 0.9881, 0.454, 0.7542], ["Am", "1a", 0.5067, 0.9504, 0.7517], ["Sb", "1a", -0.0006, 0.001, 0.5053], ["Sb", "1a", 0.498, 0.5005, 1.0012], ["O", "1a", 0.098, 0.0294, 0.745], ["O", "1a", 0.1866, 0.2883, 0.4551], ["O", "1a", 0.2094, 0.3098, 0.0469], ["O", "1a", 0.2865, 0.8099, 0.4621], ["O", "1a", 0.3095, 0.7868, 0.0478], ["O", "1a", 0.4125, 0.5324, 0.7604], ["O", "1a", 0.5857, 0.4738, 0.2433], ["O", "1a", 0.6827, 0.2119, 0.952], ["O", "1a", 0.7102, 0.1877, 0.5526], ["O", "1a", 0.7855, 0.6941, 0.9593], ["O", "1a", 0.8073, 0.7167, 0.5532], ["O", "1a", 0.912, 0.9753, 0.2633]], "relaxed_in": "r²SCAN", "starting_structure": "a guess, made by putting other elements into another crystal's structure, with its cell estimated from like compounds, by learned potentials and a fit to DFT's volumes"}, "ground_state": {"method": "r²SCAN", "program": "our DFT code", "energy_above_hull_meV_per_atom": 14, "band_gap_eV": 0.73, "band_gap_with_spin_orbit_eV": 0.48, "magnetic_order": "ferromagnetic", "kind_of_order_is_decided_in_this_method": false}, "notes_on_the_results": {"notes": ["Both edges belong to the majority spin.", "The remaining notes are on the crystal's structure and ground state.", "The magnetic order is undecided, since the lowest states are too close to rank with confidence."]}, "run_times": {"this_property": ["Our DFT code, HSE06 single point with band energies, 2 runs (20 atoms, 36 k-points, bands at 7 k-points, spin-polarised): 8.5 to 15 min each on 16 vCPUs.", "Our DFT code, PBEsol+U single point, 2 runs (20 atoms, 12 k-points, spin-polarised): 17 to 41 s each on 4 vCPUs (Intel Xeon).", "Our DFT code, PBEsol+U search for the lowest filling of the orbitals (20 atoms, 12 k-points, spin-polarised, light settings): 86 s on 4 vCPUs (Intel Xeon).", "Together these used 6.3 vCPU-hours."]}}